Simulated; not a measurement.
{"formula": "HgAuO2", "space_group": "P-1", "property": "relaxed structure and formation energy", "method": {"name": "r²SCAN", "program": "dft", "known_error": "On oxides and halides in our tests, it missed measured formation enthalpies by 0.07 eV per atom and volumes by 1% on average. Its competing phases and elements may have used any of our builds. Put on one zero, their energies agreed within 0.13 meV per atom in nine of ten, but about one magnetic run in fifty ended in another state."}, "notes": ["A learned potential took the relaxation's first steps, and DFT finished it. No distortion of lower symmetry was looked for, except any that an order of spins or orbitals brings, so the crystal may be unstable against one.", "The values with spin–orbit coupling rest on a further run, with no atom moved. All the others leave it out.", "The hull is built from a list of measured and predicted phases of these elements, in the same method. Most of those were relaxed by a learned potential and then loosely by DFT, which in a few left the potential's cell as it was.", "In our tests the cohesive energies of 22 transition metals missed by 0.4 eV per atom on average, and a compound carries its elements' errors in proportion.", "A label such as Au1 counts that element's sites, in the structure's order.", "The formation energy is relative to solid Hg, fcc Au and O₂ molecules.", "Our list of phases has no other structure of this formula, so none was compared."], "caution": "Some of these results are doubtful; see the notes after them.", "values": {"formation_energy_eV_per_atom": -0.25, "energy_above_hull_meV_per_atom": 55, "cohesive_energy_eV_per_atom": 2.64, "band_gap_eV": 0.56, "gap_is_direct": false, "least_direct_gap_eV": 0.94, "density_g_per_cm3": 11.82, "volume_Å3_per_atom": 15.08, "magnetic_order": "none", "formation_energy_with_spin_orbit_eV_per_atom": -0.256, "band_gap_with_spin_orbit_eV": 0.57, "least_direct_gap_with_spin_orbit_eV": 0.94, "dimensions_of_bonding": 3, "is_polar": false, "nearest_neighbours_Å": {"Au–O": 2.0, "Hg–O": 2.12}, "neighbours": {"Hg": "5 O (2 at 2.12 to 2.18 and 3 at 2.53 to 2.73 Å, the nearest two 161° apart) and 1 Au at 2.97 Å [1 more O at 3.17 Å]", "Au1": "2 O at 2.02 Å (180° apart) and 2 Hg at 2.97 Å", "Au2": "4 O (2 at 2.00 and 2 at 2.01 Å) [AuO₄ square, angles 85 to 95°]", "O1": "1 Au at 2.00 Å and 3 Hg (1 at 2.12, 1 at 2.53 and 1 at 2.54 Å)", "O2": "2 Au at 2.01 and 2.02 Å and 2 Hg at 2.18 and 2.73 Å"}, "shortest_distances_of_other_pairs_Å": {"Hg–Hg": 3.24, "Au–Au": 3.5}, "lowest_mixture_of_other_formulas": [{"formula": "HgAu2O4", "space_group": "I4_1/a", "share_of_atoms": 0.583, "formation_energy_eV_per_atom": -0.292, "structure_is_by_analogy": true}, {"formula": "HgO", "space_group": "Pnma", "share_of_atoms": 0.333, "formation_energy_eV_per_atom": -0.403, "structure_is_from": "the Materials Project"}, {"formula": "Au", "share_of_atoms": 0.083}], "energy_above_that_mixture_meV_per_atom": 55}, "structure": {"cell": {"a": 3.931, "b": 5.806, "c": 5.989, "alpha": 68.39, "beta": 73.15, "gamma": 90.28}, "sites": [["Hg", "2i", 0.2297, 0.7552, 0.4544], ["Au", "1a", 0, 0, 0], ["Au", "1e", 0.5, 0.5, 0], ["O", "2i", 0.2971, 0.2214, 0.3391], ["O", "2i", 0.3263, 0.3263, 0.8106]], "relaxed_in": "r²SCAN", "before_relaxation": {"source": "a calculated one from the Alexandria database", "space_group": "P-1", "cell": {"a": 4.038, "b": 5.89, "c": 6.116, "alpha": 66.39, "beta": 73.83, "gamma": 89.96}, "sites": [["Hg", "2i", 0.2435, 0.7637, 0.453], ["Au", "1a", 0, 0, 0], ["Au", "1e", 0.5, 0.5, 0], ["O", "2i", 0.2969, 0.2207, 0.3483], ["O", "2i", 0.3228, 0.3299, 0.8132]]}}, "notes_on_the_results": {"notes": ["With a gap as narrow as this crystal's, r²SCAN can put the wrong valley lowest, as it does in Ge.", "Through its 5 O, Hg shares edges with 3 Hg and 1 Au, and corners with 2 Hg (Hg–O–Hg 115°) and 5 Au. Through its 2 O, Au1 shares corners with 4 Hg and 2 Au (Au–O–Au 120°). Through its 4 O, Au2 shares edges with 2 Hg, and corners with 6 Hg and 2 Au (Au–O–Au 120°).", "The relaxed crystal is itself among the listed phases, one built by analogy with a form of CdAuO₂.", "No moments survive from a start with parallel spins.", "The band gap is indirect, from the zone-boundary point k = (0.5, −0.5, 0) to the zone-boundary point k = (0, 0.5, 0.5). The least direct gap lies at Γ. Here k is in the reciprocal axes of the conventional cell.", "In our tests on compounds of Rh, Ir, Pd, Pt or Au with oxygen or a halogen, so narrow a gap in r²SCAN was typically 45 to 65% narrower than HSE06's, which may itself be too wide."]}, "run_times": {"relaxation_and_ground_state": ["The learned potential PET-MAD, first guess at the structure, which DFT may not use (8 atoms): 17 s on 4 vCPUs (Intel Xeon).", "r²SCAN single point, 2 runs (8 atoms): 14 s (112 k-points) and 15 s (80 k-points, spin-polarised) on 4 vCPUs (Intel Xeon).", "r²SCAN single point, 2 runs (8 atoms, 360 k-points): 7 to 8 s each on 16 vCPUs (Intel Xeon).", "r²SCAN relaxation (8 atoms, 180 k-points, 8 steps): 19 s on 16 vCPUs (Intel Xeon).", "r²SCAN single point with band energies (8 atoms, 200 k-points, bands at 515 k-points): 12 s on 16 vCPUs (Intel Xeon).", "r²SCAN single point with band energies, 2 runs (8 atoms, 200 k-points): 18 s (bands at 30 k-points) and 19 s (bands at 51 k-points) on 4 vCPUs (Intel Xeon).", "r²SCAN+SOC single point with band energies (8 atoms, 112 k-points, bands at 12 k-points): 14 s on 16 vCPUs (Intel Xeon).", "Together these used 22 vCPU-minutes."]}}